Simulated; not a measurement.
{"film": "amorphous In–Ga–Zn oxide (In:Ga:Zn = 2:2:1)", "defect": "one added H", "method": "Plane-wave PAW DFT in VASP 6.6.1, with the potentials In_d, Ga_d_GW, Zn, O and H, at 450 eV, in a periodic amorphous cell of about 72 metal atoms, made self-consistent at the one k-point (¼, ¼, ¼). Each run begins with a rough one in PBEsol, which in a charged cell gives a BRMIX warning, as it starts from neutral atoms. Every run is a single point at a structure that r²SCAN relaxed in our DFT code, in a cell that a learned potential had quenched. A defect's structure is a minimum from a search about one site. It needn't be the lowest there, nor its charge the stable one. The cell has one defect for about 100 O, and a uniform background cancels any charge. Its O are matched to the perfect film's by the least movement, which also names any vacant site, and a distance from the defect is from the nearest of that site and its H. r²SCAN and LAK are meta-GGAs, and HSE06 is a screened hybrid. A quadrupole coupling, as NMR sees it, is C_Q = eQV_zz/h, where V_zz is the largest principal value in size of the electric field gradient at the nucleus, with the atoms at rest and no spin. η is that tensor's asymmetry, from 0 to 1, and near 1 the sign of C_Q means little. Q is 2.85783 for ²H, −25.58 for ¹⁷O, 772 for ¹¹⁵In, 107 for ⁷¹Ga and 122 for ⁶⁷Zn, in mb (Pyykkö, Mol. Phys. 116, 1328, 2018), the last good to 8%. The cores are frozen, so their polarisation is left out. The atoms described are any H, any hydroxyl's O, the nearest metal to any H on metal and, where electrons are trapped, the nearby metal or pair of metals whose spheres gain most s electrons in r²SCAN. Beside an H, those must also match the metals that hold the electrons in our DFT code. If that leaves no O or no metal, the most changed one is added, which is that within 4 Å whose 1s level the defect moves most, up or down. In, Ga and Zn count as bonded to O within 2.65, 2.35 and 2.5 Å, and to H within 2.45, 2.2 and 2.25, and H to O within 1.3.", "film's_making": "The film is modelled by 8 cubic, periodic and stoichiometric cells of 168 atoms, with no surface and no hydrogen of their own. A learned potential cooled each from a melt, at 10 K/ps from 1,900 to 700 K, at no pressure. r²SCAN relaxed the cells to zero pressure, though a cube keeps a shear stress of about 1 GPa, and aged them: it put a vacancy (neutral, and +2) or a proton at each O, or a hydride beside each metal atom, relaxed, undid that and relaxed again, and kept any form that was over 0.04 eV lower with no O–O or metal–metal bond. A wider search can still find lower ones. A sputtered or ALD film isn't made so, and its structure may differ.", "known_errors": "Against PySCF's r²SCAN with all electrons in 11 small molecules, the gradients at In, Ga and Zn were on average 10 to 12% too small with the usual potentials, and 2 to 4% with semicore ones, which free the next s and p shells. With either they were about 4% too small at O, and 3% too large at H. In four cells of amorphous InGaZnO₄, semicore potentials raised In's by 10%, Ga's by 9% and Zn's by 4%. No value here is corrected for that. In five defects' cells with the usual potentials, a cutoff of 600 eV or four k-points moved an element's in r²SCAN by under 1% on average. No larger cell was tried, and no second code has repeated a film.", "lab_check": "Against seven measured couplings of Zn, Ga and O in crystalline oxides and hydroxides, r²SCAN's median miss was 20%, which misses our bar of 15%, LAK's 20% and HSE06's 18%. r²SCAN's were 20 to 26% too small at three Ga, 43% at the one Zn, and up to 17% too large at three O. With semicore potentials, which we tried afterwards, its median miss was 18%. We found none at In or H, or in a film.", "series": "Quadrupole couplings: added H atoms in amorphous In–Ga–Zn oxide (In:Ga:Zn = 2:2:1)", "cell": {"name": "cell 7, site 88", "atoms_with_no_defect": "In28 Ga28 Zn14 O98", "side_Å": 12.85, "film's_density_g/cm³": 5.88}, "charge": "+1", "hydrogen_is": "a hydroxyl", "atoms_within_4_Å_of_the_defect_or_described_below,_by_their_numbers_in_this_cell,_xyz_in_Å": "H 168: 0.00 0.00 0.00; O 151: 0.68 -0.66 0.24; O 117: -1.40 1.07 -0.83; O 113: -0.50 1.08 2.04; Zn 56: 1.51 0.26 1.83; In 8: 0.98 -1.40 -1.71; Zn 62: -1.61 -0.54 1.95; Ga 41: -1.24 2.26 0.66; O 135: 0.61 2.77 -0.07; O 96: 1.52 0.74 -2.36; Zn 61: -0.37 1.29 -2.60; O 82: -2.71 -1.15 0.48; O 97: -1.02 -2.37 -1.78; Ga 38: -3.02 0.62 -1.48; O 104: -0.31 -1.65 3.00; Ga 44: -2.15 -2.69 -0.34; O 131: 2.72 1.80 1.76; O 103: -0.82 -0.29 -3.66; O 88: 2.75 -2.60 -1.12; Ga 54: 1.79 3.34 1.28", "nuclei": [{"nucleus": "²H of atom 168", "is": "a hydroxyl's H", "neighbours_(and_how_many_O_each_metal_has)": "nearest O at 0.978 and 1.95 Å; its O has Zn at 2.02 Å (4 O), In at 2.12 Å (5 O)", "C_Q_MHz": {"r²SCAN": 0.254, "LAK": 0.253, "HSE06": 0.256}, "η": {"r²SCAN": 0.12, "LAK": 0.12, "HSE06": 0.11}}, {"nucleus": "¹⁷O of atom 151", "is": "a hydroxyl's O", "neighbours_(and_how_many_O_each_metal_has)": "Zn at 2.02 Å (4 O), In at 2.12 Å (5 O); H at 0.978 Å", "from_the_defect_Å": 0.98, "in_the_perfect_film": "Zn at 1.90 Å (3 O), In at 2.05 Å (5 O), Zn at 2.09 Å (4 O)", "moved_from_there_Å": 0.39, "in_the_perfect_film_in_r²SCAN": {"C_Q_MHz": 5.22, "η": 0.76}, "C_Q_MHz": {"r²SCAN": 6.68, "LAK": 6.49, "HSE06": 6.84}, "η": {"r²SCAN": 0.55, "LAK": 0.7, "HSE06": 0.52}}, {"nucleus": "⁶⁷Zn of atom 62", "is": "the most changed metal within 4 Å", "neighbours": "O at 1.94, 1.97, 2.00 and 2.00 Å; nearest metal Ga at 3.05 Å", "from_the_defect_Å": 2.59, "in_the_perfect_film": "O at 1.93, 1.95, 2.02 and 2.09 Å; nearest metal Zn at 2.92 Å", "moved_from_there_Å": 0.64, "in_the_perfect_film_in_r²SCAN": {"C_Q_MHz": -18.6, "η": 0.64}, "C_Q_MHz": {"r²SCAN": 25.1, "LAK": 25.7, "HSE06": 25.4}, "η": {"r²SCAN": 0.5, "LAK": 0.5, "HSE06": 0.53}}], "other_atoms_within_4_Å": {"columns": "the atom (and its neighbours), its distance from the defect in Å, C_Q in MHz in the perfect film in r²SCAN, the same here in r²SCAN, LAK and HSE06, and η here in r²SCAN", "rows": ["O 117 (Ga2Zn) 1.95 5.34 4.93 4.67 5.07 0.49", "O 113 (Ga2Zn2, was Ga2Zn) 2.36 3.67 1.49 1.38 1.60 0.83", "Zn 56 (4 O, was 3 O) 2.39 39.3 23.0 23.4 23.3 0.49", "In 8 (5 O) 2.42 -384 -297 -293 -312 0.21", "Ga 41 (5 O) 2.66 -21.3 17.5 17.7 18.1 0.89", "O 135 (InGa2Zn) 2.84 2.94 2.79 2.57 2.96 0.36", "O 96 (In3Zn) 2.90 -2.71 -2.88 -2.68 -3.10 0.28", "Zn 61 (4 O) 2.93 -11.2 -15.0 -15.3 -15.6 0.77", "O 82 (GaZn2) 2.98 4.72 4.04 3.84 4.15 0.21", "O 97 (InGa2) 3.14 5.96 6.01 5.67 6.22 0.39", "Ga 38 (4 O) 3.42 30.6 30.8 31.3 31.9 0.67", "O 104 (InGa2Zn) 3.44 -2.88 -2.47 -2.42 -2.53 0.38", "Ga 44 (4 O) 3.46 20.0 20.2 20.1 20.7 0.60", "O 131 (Ga2Zn) 3.71 5.99 5.73 5.35 5.93 0.60", "O 103 (GaZn2) 3.76 3.38 3.14 2.87 3.28 0.66", "O 88 (In4) 3.95 1.41 1.85 1.60 2.04 0.43", "Ga 54 (5 O) 4.00 7.6 8.5 8.6 8.8 0.55"]}, "run_times": ["r²SCAN ground state, with core levels and field gradients, in VASP, 2 runs (168 to 169 atoms): 848 to 879 s each on 16 vCPUs (AMD EPYC, Intel Xeon).", "LAK ground state, with core levels and field gradients, in VASP (169 atoms): 844 s on 16 vCPUs (Intel Xeon).", "HSE06 ground state, with core levels and field gradients, in VASP (169 atoms): 3,134 s on 16 vCPUs (Intel Xeon)."]}